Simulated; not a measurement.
{"formula": "InRhF6", "space_group": "C2/m", "property": "phonon spectrum", "method": {"name": "harmonic phonons by finite displacements in r²SCAN+rVV10", "program": "The DFT code for the forces and phonopy 4.13 for the interpolation, with our own scripts for the force constants and sums", "known_error": "In our tests of r²SCAN on insulators without moments, the highest optical frequency at Γ, without any longitudinal shift, was typically 1.3% from the measured one (91 crystals) and the entropy at 298 K 1.2% (62), with nine in ten within about 6 and 4%, but one soft polar mode was 30% too low."}, "notes": ["The force constants are from frozen waves at 6 distinct wavevectors, on a superlattice that is at least 9 Å across.", "The LO–TO splitting is from Born charges and ε∞ found by perturbation theory with r²SCAN.", "The optical frequencies at Γ are without the shift of the longitudinal modes.", "The sums over the modes are given whether or not the crystal survives to each temperature, and leave out anharmonicity and thermal expansion.", "An instability between the calculated wavevectors could be missed, as could a weak one to a uniform strain.", "The Debye temperature is that of a Debye spectrum with the same mean frequency, and can lie far from the usual one, which rests on the sound waves.", "The dispersion's lines are in the reciprocal axes of the conventional cell, and run from Γ up to the wave that doubles the primitive cell. A point with * is interpolated, which is least sure for the lowest branches, and can make a real mode imaginary. At ζ = 0 the longitudinal modes have their shift for that direction. On a superlattice under 10 Å across, a low mode with * can be off by half or more, as one was in our test of HfVGe.", "Wavevectors q are in the reciprocal axes of the conventional cell. After ≡ comes the shortest equivalent one.", "The remaining notes are on the crystal's structure and ground state.", "In our tests on compounds of Rh, Ir, Pd, Pt or Au with oxygen or a halogen, the gap in r²SCAN+rVV10 was typically 30 to 50% narrower than HSE06's, which may itself be too wide."], "caution": "Some of these results are doubtful; see the notes after them.", "values": {"has_imaginary_modes": false, "highest_frequency_cm-1": 691, "optical_frequencies_at_gamma_cm-1": [88, 101, 135, 156, 177, 213, 214, 226, 229, 250, 312, 335, 396, 426, 453, 481, 497, 499, 499, 583, 625], "highest_longitudinal_frequency_at_gamma_cm-1": 691, "frequencies_at_zone_boundary_cm-1": {"q = (1, 0, 0) ≡ (0, 1, 0)": [25, 45, 66, 90, 130, 135, 148, 161, 200, 223, 225, 230, 253, 316, 334, 394, 430, 460, 470, 492, 503, 550, 583, 624], "q = (0, 0, 1/2)": [25, 73, 101, 113, 118, 154, 170, 172, 190, 211, 216, 235, 238, 290, 357, 373, 438, 470, 480, 494, 505, 518, 626, 643], "q = (1, 0, 1/2) ≡ (0, 1, 1/2)": [44, 107, 110, 113, 127, 160, 161, 170, 175, 186, 223, 226, 232, 298, 352, 385, 441, 458, 487, 494, 499, 513, 602, 637], "q = (1/2, 1/2, 0)": [49, 52, 94, 112, 144, 161, 162, 182, 185, 200, 219, 222, 230, 298, 354, 378, 436, 462, 490, 493, 494, 518, 616, 641], "q = (1/2, 1/2, 1/2)": [63, 73, 78, 87, 98, 113, 177, 179, 200, 205, 210, 218, 262, 330, 333, 394, 433, 456, 474, 502, 503, 524, 588, 642]}, "dispersion_cm-1": {"(ζ, 0, 0)": {"ζ = 0": [0, 0, 0, 88, 101, 135, 168, 177, 214, 215, 226, 229, 261, 313, 335, 396, 426, 481, 482, 497, 499, 512, 625, 648], "ζ = 1/4*": [30, 53, 86, 88, 100, 131, 179, 180, 209, 210, 212, 226, 249, 305, 349, 385, 432, 474, 481, 496, 503, 509, 624, 648], "ζ = 1/2*": [45, 52, 82, 120, 143, 159, 163, 182, 184, 202, 218, 225, 226, 298, 354, 381, 435, 462, 478, 494, 506, 517, 614, 645], "ζ = 3/4*": [58, 60, 95, 104, 106, 123, 168, 178, 205, 214, 220, 222, 242, 308, 341, 390, 431, 459, 474, 491, 504, 538, 595, 634], "ζ = 1": [25, 45, 66, 90, 130, 135, 148, 161, 200, 223, 225, 230, 253, 316, 334, 394, 430, 460, 470, 492, 503, 550, 583, 624]}, "(0, ζ, 0)": {"ζ = 0": [0, 0, 0, 88, 130, 135, 156, 177, 213, 216, 229, 229, 250, 312, 335, 397, 426, 453, 481, 497, 499, 547, 583, 625], "ζ = 1/4*": [8, 21, 31, 87, 131, 136, 157, 172, 215, 216, 223, 231, 251, 313, 334, 396, 427, 454, 479, 497, 500, 547, 583, 625], "ζ = 1/2*": [16, 36, 54, 88, 132, 136, 158, 162, 212, 219, 220, 232, 252, 314, 333, 394, 429, 456, 476, 495, 502, 548, 583, 625], "ζ = 3/4*": [22, 43, 64, 90, 133, 134, 152, 160, 203, 221, 224, 231, 253, 316, 334, 394, 430, 459, 472, 493, 503, 549, 583, 625], "ζ = 1": [25, 45, 66, 90, 130, 135, 148, 161, 200, 223, 225, 230, 253, 316, 334, 394, 430, 460, 470, 492, 503, 550, 583, 624]}, "(0, 0, ζ)": {"ζ = 0": [0, 0, 0, 88, 101, 135, 160, 177, 214, 226, 229, 229, 258, 312, 335, 396, 426, 481, 484, 497, 499, 512, 625, 642], "ζ = 1/8*": [13, 33, 44, 94, 96, 132, 160, 178, 218, 224, 225, 231, 254, 309, 338, 394, 428, 480, 482, 497, 500, 513, 626, 642], "ζ = 1/4*": [22, 65, 85, 86, 112, 124, 158, 181, 214, 220, 226, 231, 242, 302, 344, 387, 432, 477, 480, 495, 502, 516, 627, 642], "ζ = 3/8*": [26, 76, 90, 112, 116, 138, 157, 187, 197, 214, 223, 232, 238, 294, 351, 379, 436, 472, 480, 494, 504, 517, 626, 643], "ζ = 1/2": [25, 73, 101, 113, 118, 154, 170, 172, 190, 211, 216, 235, 238, 290, 357, 373, 438, 470, 480, 494, 505, 518, 626, 643]}}, "density_of_states": {"bin_width_cm-1": 40, "percent_of_modes": [1, 7, 12, 6, 11, 15, 3, 3, 5, 4, 4, 7, 11, 3, 2, 4, 2, 0]}, "mean_frequency_cm-1": 299, "mean_frequency_by_element_cm-1": {"In": 174, "Rh": 261, "F": 325}, "debye_temperature_of_the_mean_frequency_K": 573, "widest_gap_cm-1": 29, "branch_groups": [{"branches": 13, "range_cm-1": [0, 263], "kinetic_energy_percent": {"F": 67, "In": 19, "Rh": 14}}, {"branches": 2, "range_cm-1": [290, 357], "kinetic_energy_percent": {"F": 73, "Rh": 21}}, {"branches": 1, "range_cm-1": [373, 397], "kinetic_energy_percent": {"F": 88, "In": 12}}, {"branches": 1, "range_cm-1": [426, 441], "kinetic_energy_percent": {"F": 96}}, {"branches": 5, "range_cm-1": [453, 559], "kinetic_energy_percent": {"F": 84, "Rh": 12}}, {"branches": 2, "range_cm-1": [583, 691], "kinetic_energy_percent": {"F": 90}}], "zero_point_energy_meV_per_atom": 55.5, "vibrational_free_energy_meV_per_atom": {"50 K": 55, "100 K": 53, "200 K": 40, "298 K": 19, "600 K": -83, "1000 K": -275}, "vibrational_entropy_J_per_K_mol_atoms": {"50 K": 2.5, "100 K": 7.3, "200 K": 16.6, "298 K": 24.1, "600 K": 39.7, "1000 K": 52.0}, "isochoric_heat_capacity_J_per_K_mol_atoms": {"50 K": 4.4, "100 K": 9.9, "200 K": 17.0, "298 K": 20.4, "600 K": 23.6, "1000 K": 24.4}, "isochoric_specific_heat_at_298_K_J_per_g_K": 0.492, "mean_on_site_force_constant_N_per_m": {"In": 318, "Rh": 602, "F": 153}, "rms_displacement_along_one_axis_at_298_K_Å": {"In": 0.105, "Rh": 0.083, "F": 0.13}, "rms_displacement_along_one_axis_at_0_K_Å": {"In": 0.039, "Rh": 0.034, "F": 0.065}, "rms_displacement_by_axis_at_298_K_Å": {"In": {"a": 0.072, "b": 0.148, "c": 0.077}, "Rh": {"a": 0.073, "b": 0.101, "c": 0.071}, "F": {"a": 0.124, "b": 0.136, "c": 0.128}}}, "structure": {"cell": {"a": 5.138, "b": 8.075, "c": 5.105, "beta": 102.98}, "sites": [["In", "2a", 0, 0, 0], ["Rh", "2d", 0, 0.5, 0.5], ["F", "4i", 0.2292, 0, 0.718], ["F", "8j", 0.2223, 0.3422, 0.7536]], "relaxed_in": "r²SCAN+rVV10", "starting_structure": "a calculated one from the Alexandria database"}, "ground_state": {"method": "r²SCAN+rVV10", "program": "dft", "energy_above_hull_meV_per_atom": 79, "magnetic_order": "none"}, "notes_on_the_results": {"notes": ["The zone's boundary is listed only where a wave doubles the cell. The softest mode there has 38% of its kinetic energy on In, 31% on Rh and 31% on F.", "The displacements are rough, since they rest on long waves that slide layers, chains or molecules past one another."]}, "run_times": {"this_property": ["r²SCAN+rVV10 single point, 19 runs (8 atoms, 240 k-points): 14 to 53 s each on 4 vCPUs (Intel Xeon), summing to 12 min.", "r²SCAN+rVV10 single point, 50 runs (16 atoms, 120 k-points): 7 to 25 s each on 16 vCPUs, summing to 13 min.", "r²SCAN DFPT permittivity and Born charges with their ground state (8 atoms, 160 k-points, further k-points of its own for the field's response): 10 s on 16 vCPUs (Intel Xeon).", "phonopy, phonon spectrum and thermal properties from given force constants (8 atoms): 2 s on 4 vCPUs (AMD EPYC).", "phonopy, phonon density of states from given force constants (8 atoms): 2 s on 4 vCPUs (AMD EPYC).", "phonopy, phonon dispersion from given force constants (8 atoms): 1 s on 4 vCPUs (AMD EPYC).", "Together these used 4.2 vCPU-hours."]}}